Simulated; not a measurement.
{"film": "phosphosilicate glass with one P to eight Si", "guest": "Cr", "charge": "+1", "method": "Plane-wave PAW DFT in our DFT code, at Γ, in fixed periodic cells with one added atom of the guest. Many starts were proposed by a learned potential, and r²SCAN found every structure here, with a cutoff of 330 eV, coarse grids and a held total spin. Energies are single points at those structures, with a free spin and the program's search for lower electronic states, in r²SCAN, r²SCAN+rVV10 and PBEsol at 570 eV, and in HSE06 and DD-PBE0 at 510 eV. (The cutoffs are smooth, and the program's warnings quote their upper ends, 10% higher.) Another method may prefer another site, spin or path than r²SCAN's. DD-PBE0 is PBE0 with 1/ε∞ of exact exchange, here 0.46. A full shell with a wide gap was tested for a magnetic state only in r²SCAN. There is no spin–orbit coupling, and no thermal or zero-point term. A cell's highest filled and lowest empty Kohn–Sham levels are given where they lie at the guest, shifted for its images, which can put them outside the gap.", "cells": "The film is modelled by 5 periodic cells, with no surface, which were chosen from 12 for a low energy and a wide gap. Each was built from chosen groups, with no dangling bond, by Wooten, Winer and Weaire's bond switching on our own rough springs, at a chosen 2.2 g/cm³, so its chemistry is assumed, and a deposited film has more defects. The learned potential PET-MAD-S 1.6 then relaxed each, with or without a brief anneal, and kept whichever of 50 or more local disturbances lowered it, and r²SCAN+rVV10 relaxed it to zero stress. This record uses 3 of them.", "check_against_measurements": "r²SCAN's barrier of Cu⁺ is twice a tracer's 0.5 eV in a CVD glass with 4% P (Gupta et al., Appl. Phys. Lett., 1992), whose prefactor is too low for a hop in the bulk. In the method's main check, which it missed, singly charged ions' barriers in SiO₂ and As₂Se₃ were about a quarter too low.", "known_errors": "Cells' barriers scatter by a median 21% of their mean. A missed chain leaves a barrier too high, and a missed site too low. Searched twice as hard from another seed, 11 barriers under 2.8 eV moved by a mean of 7% (37% at worst). Higher ones are usually too high: 11 moved by a mean of 12% (39% at worst), mostly downwards. The RPA, at r²SCAN's structures, differed from 113 full shells' barriers by a mean of 4%, and VASP's r²SCAN from 14 barriers by 1%. In cells four times as large, 9 barriers at charge +1 moved by a mean of 1.4%, and 3 other saddles weren't found again. Real films have rarer and deeper traps, and other defects, than a few small cells do.", "film_alone": {"atoms_in_a_cell": {"Si": 32, "P": 4, "O": 74}, "density_g_per_cm3": 2.31, "r²SCAN_permittivity_at_Γ_as_a_median_of_three_cells": {"static": 4.0, "optical": 2.19}, "gap_at_Γ_eV": {"r²SCAN": 6.0, "r²SCAN+rVV10": 5.88, "PBEsol": 5.3, "HSE06": 7.1, "DD-PBE0": 10.04}}, "definitions": "A cell's barrier is the highest top on the lowest chain of hops found that takes the guest from its lowest site to a site at least 10 Å away, and counts from the lowest site. The search, in r²SCAN, pulled the guest from the low sites in many directions, ran elastic bands between some of them, converged the saddles that mattered, and relaxed to both sides of each. The other methods were run only at the first site and r²SCAN's one or two highest tops, so they can miss their own highest. It's that atom's own barrier, with no field and no other defect. The charge is the whole cell's, and the barrier has no correction for its images. The film's strain energy is that of its atoms as they stand, with the guest taken away, over the untouched film. Its lasting change compares the last site with the first, each emptied and relaxed. Two of the film's atoms count as bonded up to 0.33 Å over their covalent radii's sum, unless both are Si, Ge, B or P and they share two or more N, O or C neighbours. A bond is listed as broken or made only if their distance also changes by over 0.5 Å, and a metal's contacts with metals, Si or Ge aren't listed.", "this_charge's_mean_energy_over_the_stablest_at_mid-gap_eV": {"r²SCAN": 0.0, "HSE06": 0.0}, "mean_barrier_eV": {"r²SCAN": 1.12, "r²SCAN+rVV10": 1.13, "PBEsol": 1.07, "HSE06": 1.08, "DD-PBE0": 1.1}, "methods_spread_percent_of_r²SCAN's": 5, "methods_agree_on_the_cells'_order": false, "rates": {"about": "log₁₀ of the rate a second of such a move, from each method's mean barrier, with an assumed prefactor of 10¹³ a second, no field, and the film and the charge unchanged. An error of 0.2 eV is 1.5 powers of ten at 400 °C.", "100 °C": {"r²SCAN": -2.1, "r²SCAN+rVV10": -2.3, "PBEsol": -1.5, "HSE06": -1.6, "DD-PBE0": -1.9, "r²SCAN's_slowest_and_fastest_cells": [-5.0, 2.5]}, "400 °C": {"r²SCAN": 4.6, "r²SCAN+rVV10": 4.5, "PBEsol": 5.0, "HSE06": 4.9, "DD-PBE0": 4.8, "r²SCAN's_slowest_and_fastest_cells": [3.0, 7.2]}}, "by_cell": {"cell 1": {"search": "289 pulls and 6 bands met 44 sites and 9 converged saddles, in 4,817 force calls, of which the last 3,675 gained little or nothing.", "barrier_eV": {"r²SCAN": 0.78, "r²SCAN+rVV10": 0.77, "PBEsol": 0.71, "HSE06": 0.79, "DD-PBE0": 0.82}, "r²SCAN": {"lowest_site": {"film's_bonds_changed": "none", "neighbours_Å": "O 2.06, O 2.35", "guest's_Bader_charge_e": 0.94, "cell's_moment_μB": 5.0, "guest's_Hirshfeld_moment_μB": 4.6, "highest_filled_level": {"over_the_film's_valence_edge_eV": 2.63, "share_on_the_guest": 0.83}, "film's_strain_energy_eV": 0.46, "atoms_within_3.6_Å_of_the_guest_xyz": "O 0.50 1.90 -0.63; O -0.83 -2.05 0.81; O 2.53 -1.15 0.42; O -1.43 -1.97 -1.62; O -1.94 -0.22 2.20; O 2.12 0.84 2.03; Si -1.33 -1.73 2.36; O -0.82 0.08 -3.22; Si -1.39 -3.02 -0.38; O -3.30 0.61 0.01; Si -2.88 0.93 1.56; P 0.54 2.95 -1.68; O -1.98 2.28 1.71"}, "highest_top": {"distance_from_the_lowest_site_Å": 1.9, "film's_bonds_changed_since_then": "none", "neighbours_Å": "O 2.01, O 2.03", "guest's_Bader_charge_e": 0.91, "cell's_moment_μB": 5.0, "guest's_Hirshfeld_moment_μB": 4.55, "highest_filled_level": {"over_the_film's_valence_edge_eV": 2.01, "share_on_the_guest": 0.81}, "film's_strain_energy_eV": 0.63, "atoms_within_3.6_Å_of_the_guest_xyz": "O 1.94 0.43 -0.29; O -1.91 -0.66 0.18; O -1.02 -0.20 2.58; Si -2.36 -0.14 1.69; O 1.29 2.31 1.34; Si -2.36 -1.50 -1.16; Si 2.57 1.47 0.85; O 1.54 -1.03 -2.48; Si 2.51 0.05 -1.80; O -1.30 -2.66 -1.52; O -2.37 -0.39 -2.34; O -2.84 1.38 1.45; O -1.21 -2.79 1.85"}, "hops": [{"top_eV": 0.78, "neighbours_at_the_top_Å": "O 2.01, O 2.03", "next_site_eV": 0.34, "neighbours_there_Å": "O 2.13, O 2.19, O 2.45, O 2.55", "guest_moves_Å": 3.5, "film's_largest_move_Å": 0.5, "lesser_sites_passed": 2}, {"top_eV": 0.75, "neighbours_at_the_top_Å": "O 2.37, O 2.40, O 2.46", "next_site_eV": 0.34, "neighbours_there_Å": "O 2.02, O 2.21, O 2.61", "guest_moves_Å": 3.0, "film's_largest_move_Å": 0.7, "lesser_sites_passed": 2}, {"top_eV": 0.44, "neighbours_at_the_top_Å": "O 2.04, O 2.53", "next_site_eV": 0.21, "neighbours_there_Å": "O 2.05, O 2.31, O 2.47", "guest_moves_Å": 1.4, "film's_largest_move_Å": 0.6}, {"top_eV": 0.44, "neighbours_at_the_top_Å": "O 2.04, O 2.62, O 2.62", "next_site_eV": 0.28, "neighbours_there_Å": "O 1.99, O 2.09", "guest_moves_Å": 1.9, "film's_largest_move_Å": 0.5}, {"top_eV": 0.42, "neighbours_at_the_top_Å": "O 2.03, O 2.13, O 2.40", "next_site_eV": 0.21, "neighbours_there_Å": "O 2.07, O 2.08, O 2.37", "guest_moves_Å": 1.8, "film's_largest_move_Å": 0.7}, {"top_eV": 0.73, "neighbours_at_the_top_Å": "O 1.99, O 2.19, O 2.52", "next_site_eV": 0.28, "neighbours_there_Å": "O 1.93, O 2.07", "guest_moves_Å": 2.6, "film's_largest_move_Å": 1.0}], "film's_bonds_changed_at_the_end": "none", "lasting_change_in_the_film_eV": 0.0}}, "cell 2": {"search": "238 pulls and 13 bands met 52 sites and 16 converged saddles, in 6,115 force calls, of which the last 3,820 gained little or nothing.", "barrier_eV": {"r²SCAN": 1.33, "r²SCAN+rVV10": 1.35, "PBEsol": 1.29, "HSE06": 1.24, "DD-PBE0": 1.18}, "r²SCAN": {"lowest_site": {"film's_bonds_changed": "none", "neighbours_Å": "O 2.01, O 2.17, O 2.61", "guest's_Bader_charge_e": 0.91, "cell's_moment_μB": 5.0, "guest's_Hirshfeld_moment_μB": 4.63, "highest_filled_level": {"over_the_film's_valence_edge_eV": 2.54, "share_on_the_guest": 0.84}, "film's_strain_energy_eV": 0.44, "atoms_within_3.6_Å_of_the_guest_xyz": "O 0.77 -1.81 -0.41; O -0.19 2.03 0.74; O 2.17 1.21 0.81; Si 1.37 2.60 0.73; P 0.78 -3.13 0.27; O -3.16 0.07 -1.08; Si -1.57 2.63 1.44; O -2.56 1.40 1.74; O 2.34 -0.91 2.36; O -1.80 1.82 -2.43; Si 3.19 0.17 1.51; O -0.58 -3.37 0.98"}, "highest_top": {"distance_from_the_lowest_site_Å": 6.2, "film's_bonds_changed_since_then": "none", "neighbours_Å": "O 2.16, O 2.33, O 2.43", "guest's_Bader_charge_e": 0.93, "cell's_moment_μB": 5.0, "guest's_Hirshfeld_moment_μB": 4.67, "highest_filled_level": {"over_the_film's_valence_edge_eV": 2.74, "share_on_the_guest": 0.89}, "lowest_empty_level": {"over_the_film's_valence_edge_eV": 3.88, "share_on_the_guest": 0.56}, "film's_strain_energy_eV": 0.52, "atoms_within_3.6_Å_of_the_guest_xyz": "O 1.97 -0.87 0.04; O 0.07 2.11 -1.00; O 0.05 0.11 -2.42; P -0.57 1.44 -2.31; O 0.31 -2.62 -1.22; Si 1.85 -2.26 -0.87; O 1.98 0.26 2.40; O -2.09 1.40 -1.96; Si 2.96 -0.24 1.21"}, "hops": [{"top_eV": 1.33, "neighbours_at_the_top_Å": "O 2.16, O 2.33, O 2.43", "next_site_eV": 0.85, "neighbours_there_Å": "O 2.10, O 2.17, O 2.41", "guest_moves_Å": 8.3, "film's_largest_move_Å": 0.3, "lesser_sites_passed": 6}, {"top_eV": 1.07, "neighbours_at_the_top_Å": "O 2.00, O 2.25, O 2.47, O 2.55", "next_site_eV": 0.42, "neighbours_there_Å": "O 2.09, O 2.13, O 2.39, O 2.58", "guest_moves_Å": 3.1, "film's_largest_move_Å": 0.4}, {"top_eV": 0.63, "neighbours_at_the_top_Å": "O 2.05, O 2.08", "next_site_eV": 0.07, "neighbours_there_Å": "O 2.10, O 2.17", "guest_moves_Å": 2.8, "film's_largest_move_Å": 0.2}], "film's_bonds_changed_at_the_end": "none", "lasting_change_in_the_film_eV": 0.0}}, "cell 3": {"search": "501 pulls and 20 bands met 103 sites and 34 converged saddles, in 14,674 force calls, of which the last 3,638 gained little or nothing. It had gone on from a lower site that was found after it first ended.", "barrier_eV": {"r²SCAN": 1.25, "r²SCAN+rVV10": 1.27, "PBEsol": 1.2, "HSE06": 1.2, "DD-PBE0": 1.3}, "r²SCAN": {"lowest_site": {"film's_bonds_changed": {"broken": {"Si–O": 1}, "made": {"Si–O": 1}}, "neighbours_Å": "O 2.06, O 2.26, O 2.52, O 2.64", "guest's_Bader_charge_e": 0.96, "cell's_moment_μB": 5.0, "guest's_Hirshfeld_moment_μB": 4.54, "highest_filled_level": {"over_the_film's_valence_edge_eV": 3.46, "share_on_the_guest": 0.81}, "film's_strain_energy_eV": 0.48, "atoms_within_3.6_Å_of_the_guest_xyz": "O -0.73 0.17 1.91; O -0.15 -0.25 -2.25; O 2.08 0.20 1.41; O 1.86 1.16 -1.46; O 0.03 2.76 0.25; O -1.21 -2.73 0.35; Si 0.97 0.87 -2.78; P -0.73 -0.84 2.99; O 1.52 -2.97 0.22; O -2.55 2.34 -0.15; Si -1.41 -0.99 -3.03; O -3.29 -1.14 0.78; O 0.62 -1.59 3.15"}, "highest_top": {"distance_from_the_lowest_site_Å": 5.4, "film's_bonds_changed_since_then": {"broken": {"Si–O": 1}, "made": {"Si–O": 1}}, "neighbours_Å": "O 2.11, O 2.16", "guest's_Bader_charge_e": 0.93, "cell's_moment_μB": 5.0, "guest's_Hirshfeld_moment_μB": 4.61, "highest_filled_level": {"over_the_film's_valence_edge_eV": 2.0, "share_on_the_guest": 0.87}, "film's_strain_energy_eV": 0.66, "atoms_within_3.6_Å_of_the_guest_xyz": "O -0.79 -1.02 1.67; O 0.55 -0.14 -2.08; O 1.62 -1.93 1.35; O 0.95 1.09 2.64; O 2.52 -1.34 -1.11; Si 0.19 -2.33 2.02; P 2.12 -0.49 -2.34; Si -1.97 -0.24 2.57; O 0.02 3.31 -0.44; Si -0.28 0.70 -3.28; O -0.78 2.04 -2.57; O -1.92 1.38 2.46; O -2.39 2.40 -0.49; Si 2.39 -2.51 0.03; Si -1.24 3.06 -1.41"}, "hops": [{"top_eV": 1.15, "neighbours_at_the_top_Å": "O 2.02, O 2.18", "next_site_eV": 0.2, "neighbours_there_Å": "O 2.02, O 2.15", "guest_moves_Å": 0.4, "film's_largest_move_Å": 2.3}, {"top_eV": 1.0, "neighbours_at_the_top_Å": "O 2.06, O 2.18", "next_site_eV": 0.86, "neighbours_there_Å": "O 2.17, O 2.21, O 2.46", "guest_moves_Å": 4.2, "film's_largest_move_Å": 0.5, "lesser_sites_passed": 2}, {"top_eV": 1.25, "neighbours_at_the_top_Å": "O 2.11, O 2.16", "next_site_eV": 0.52, "neighbours_there_Å": "O 2.00, O 2.12, O 2.39", "guest_moves_Å": 4.2, "film's_largest_move_Å": 0.7, "lesser_sites_passed": 1}, {"top_eV": 0.74, "neighbours_at_the_top_Å": "O 2.06, O 2.32", "next_site_eV": 0.36, "neighbours_there_Å": "O 2.17, O 2.18", "guest_moves_Å": 1.9, "film's_largest_move_Å": 1.0}, {"top_eV": 0.57, "neighbours_at_the_top_Å": "O 2.08, O 2.32", "next_site_eV": 0.25, "neighbours_there_Å": "O 2.04, O 2.16", "guest_moves_Å": 1.9, "film's_largest_move_Å": 1.1}, {"top_eV": 1.21, "neighbours_at_the_top_Å": "O 2.08, O 2.10", "next_site_eV": 0.99, "neighbours_there_Å": "O 1.99, O 2.11, O 2.57", "guest_moves_Å": 3.1, "film's_largest_move_Å": 0.8}], "film's_bonds_changed_at_the_end": {"broken": {"Si–O": 1}, "made": {"Si–O": 1}}, "lasting_change_in_the_film_eV": -0.07}}}, "run_times": ["further relaxations at one charge, in r²SCAN at the searches' cutoff, in our DFT code, 3 runs (111 atoms): 137 to 165 s each on one H100.", "a stretch of the search for hops, in r²SCAN at the searches' cutoff, in our DFT code, 4 runs (111 atoms): 1,066 to 1,868 s each on one H100.", "single points in r²SCAN, with the search for lower states, in our DFT code, 10 runs (110 to 111 atoms): 65 to 909 s each on 8 vCPUs (AMD EPYC 9755).", "single points in r²SCAN, then r²SCAN+rVV10, then PBEsol, with the search for lower states, in our DFT code, 8 runs (111 atoms): 192 to 321 s each on 8 vCPUs (AMD EPYC 9755).", "single points in HSE06, then DD-PBE0, with the search for lower states, in our DFT code, 8 runs (111 atoms): 29 to 48 s each on one H100.", "relaxations of the film with the guest taken out, in r²SCAN at the searches' cutoff, in our DFT code, 4 runs (110 atoms): 113 to 199 s each on 4 vCPUs (AMD EPYC 9755).", "bands that could complete a lower chain, in r²SCAN at the searches' cutoff, in our DFT code (111 atoms): 35 s on one H100."]}